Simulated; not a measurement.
{"formula": "SrCaAg2", "space_group": "Pmma", "property": "plasma frequency and Fermi velocity", "method": {"name": "r²SCAN", "program": "The DFT code and BoltzTraP2 26.3.1", "known_error": "In our tests on 28 metals, its plasma frequencies missed the measured ones by 13% in the median and were mostly too high, most of all in the magnets Fe and FeSn, at 1.7 and 2.6 times the measured."}, "notes": ["BoltzTraP2 interpolated the bands from 420 irreducible k-points. The sums over the Fermi surface are at 300 K, without spin–orbit coupling. The plasma frequency is Drude's, unscreened. All electrons are taken to have one mean free path λ, which isn't calculated. Correlations that make electrons heavier are left out."], "values": {"plasma_frequency_eV": 4.11, "rms_fermi_velocity_1e5_m_per_s": 5.41, "resistivity_times_mean_free_path_1e-16_ohm_m2": 18.1, "lowest_plasma_frequency_eV": 3.64, "highest_plasma_frequency_eV": 4.89, "resistivity_times_mean_free_path_along_best_axis_1e-16_ohm_m2": 13.3, "resistivity_times_mean_free_path_along_worst_axis_1e-16_ohm_m2": 23.4}, "structure": {"cell": {"a": 4.698, "b": 4.27, "c": 11.67}, "sites": [["Sr", "2e", 0.25, 0, 0.1491], ["Ca", "2f", 0.25, 0.5, 0.6316], ["Ag", "2e", 0.25, 0, 0.4319], ["Ag", "2f", 0.25, 0.5, 0.9274]], "relaxed_in": "r²SCAN", "starting_structure": "a calculated one, made by putting other elements into a structure from the Materials Project or the Crystallography Open Database and relaxing it with the learned potential PET-OMat"}, "ground_state": {"method": "r²SCAN", "program": "dft", "energy_above_hull_meV_per_atom": 9, "magnetic_order": "none"}, "notes_on_the_results": {"notes": ["The plasma frequency is 4.89 eV along a, 3.69 along c and 3.64 along b, with a root mean square of 4.11. On their own k-mesh, these sums have 0.65 states per eV and atom at the Fermi level.", "The resistivity times λ is 13.3 × 10⁻¹⁶ Ω m² along a, 20.9 along b and 23.4 along c, with a harmonic mean of 18.1."]}, "run_times": {"this_property": ["r²SCAN single point with band energies (8 atoms, 210 k-points, bands at 72 k-points): 24 s on 4 vCPUs (AMD EPYC).", "r²SCAN single point with band energies, 4 runs (8 atoms, 210 k-points): from 9 s (bands at 168 k-points) to 17 s (bands at 420 k-points) on 16 vCPUs (AMD EPYC), summing to 57 s.", "BoltzTraP2, band interpolation and Boltzmann transport, 3 runs (8 atoms): from 6 s (6 bands, 72 irreducible k-points) to 7 s (8 bands, 420 irreducible k-points) on 4 vCPUs (AMD EPYC), summing to 19 s.", "Together these used 18 vCPU-minutes."]}}